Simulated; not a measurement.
{"formula": "Ta5Nb", "space_group": "Cmmm", "property": "orbital make-up of the electronic states", "method": {"name": "r²SCAN, with Löwdin's projections of the states", "program": "our DFT code", "known_error": "In our tests on 61 crystals, our DFT code and VASP agreed within 0.05 eV on a centre and 1 point on a share nine times in ten, but another choice of orbitals often changes a share by 10 to 60% of itself, and typically moves a centre by 0.1 eV, or by 0.3 for an early metal's d and 0.7 for a metal's p."}, "notes": ["Our DFT code projects the states on free atoms' orbitals, made orthogonal by Löwdin's method, and our own script averages over energy, so counts and shares are approximate.", "A shell's centre is the mean energy of the middle 80% of its filled states, over all its element's atoms, and its marks are the means around their 10% and 90% points. Its count includes its share of the bonds, so a formally empty shell has one too.", "Energies are from the Fermi level, and states are counted down to −17 eV. A shell may have gaps between its marks, so its centre is a mean and needn't be a level. Weight in a distant band can pull a mark far out, and the centre too.", "Densities of states are of both spins, and are converged to about 5%, except beside narrow peaks and in dips. Those at the Fermi level are averaged over about 0.1 eV, so beside a steep edge they take in its tail.", "The rest of the states lies in shells that aren't named, such as most elements' outer s, or in no orbital, as between the atoms. Most metals' empty p shells aren't projected on, so their neighbours' counts and shares take in part of that weight.", "These states are calculated without spin–orbit coupling, which would split Ta 5d."], "values": {"filled_shells": {"Ta 5d": {"electrons_per_atom": 4.0, "centre_eV": -1.71, "lower_mark_eV": -3.7, "upper_mark_eV": -0.3}, "Nb 4d": {"electrons_per_atom": 4.4, "centre_eV": -1.68, "lower_mark_eV": -3.7, "upper_mark_eV": -0.3}}, "states_at_the_fermi_level_per_eV_per_atom": 1.27, "mean_states_per_eV_per_atom_in_ranges_from_the_fermi_level": {"−1.5 to 0 eV": 1.54, "−0.3 to 0 eV": 1.51, "0 to 0.3 eV": 1.08, "0 to 1.5 eV": 0.61}, "shares_at_the_fermi_level_percent": {"Ta 5d": 71, "Nb 4d": 13, "the rest": 15}, "states_at_the_fermi_level_per_eV_per_atom_of_its_element": {"Ta 5d": 1.09, "Nb 4d": 1.0}}, "structure": {"cell": {"a": 4.673, "b": 14.044, "c": 3.301}, "sites": [["Ta", "2a", 0, 0, 0], ["Ta", "4i", 0, 0.3356, 0], ["Ta", "4j", 0, 0.1692, 0.5], ["Nb", "2c", 0.5, 0, 0.5]], "relaxed_in": "r²SCAN", "starting_structure": "a calculated one from the Alexandria database"}, "ground_state": {"method": "r²SCAN", "program": "our DFT code", "energy_above_hull_meV_per_atom": 8, "magnetic_order": "none"}, "notes_on_the_results": {"notes": ["Within 1.5 eV of the Fermi level the density of states, per eV and atom and averaged over about 0.1 eV, is highest (2.13) at −1.45 eV. It stays above half of that from −1.68 to +0.18 eV, which reaches beyond those 1.5 eV. Within 1.5 eV of the Fermi level it is lowest (0.27) at +1.35 eV."]}, "run_times": {"this_property": ["Our DFT code, r²SCAN single point with density of states (6 atoms, 704 k-points, 4,500-point k-mesh for the density of states): 14 s on 16 vCPUs (AMD EPYC)."]}}